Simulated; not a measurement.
{"formula": "SrNb2V2O11", "space_group": "Cm", "property": "core-level shift in X-ray photoemission", "of": {"line": "Sr 3d", "reference": "strontium, in space group 225"}, "method": {"name": "r²SCAN without spin–orbit coupling, with a core electron taken out of one atom in a supercell of 48 atoms, and the valence electrons relaxed (ΔSCF). Our own script subtracts the reference crystal's result", "program": "VASP 6.6.1, with our DFT code and pydefect 0.10.1 for a charged supercell's images", "known_error": "In our tests on 16 lines of oxides with a gap, 11 shifts were 0.4 to 1.5 eV above the measured ones, by 1.1 on average, and the others, which were Ti's and those of the narrow-gap Bi₂O₂Se, were up to 0.8 below them."}, "notes": ["The hole leaves the supercell charged. The screening part includes a correction of +0.51 eV for its periodic images, with the electrons' permittivity of 4.1 to 4.8 that our DFT code gives in r²SCAN.", "Counted from the valence band's top, as the known error's measurements of such crystals are too, a shift tells as much of that top as of the atom's charge. Counted from the Fermi level, as most spectra are, the line would lie higher by up to that top's real distance from the conduction band. The top is r²SCAN's, whose error differs between kinds of state, so a small shift between two crystals with unlike tops may be the functional's.", "A positive shift is a higher binding energy than the reference's. The initial-state part is from the level's depth in the ground state, and the screening part is positive where the hole is screened less well than in the reference. Satellites, vibrations and surfaces are left out.", "The level's depth is from the crystal's own cell, and the screening part from two runs of the supercell with the same settings, with the hole and without. There the hole's atom is a species of its own, and the others may have softer PAW files.", "The reference was calculated at its measured structure.", "The remaining notes are on the crystal's structure and ground state.", "In our tests on thirteen oxides of pentavalent V, the gap in r²SCAN was from 13% narrower than the measured one to 30% wider, and more often wider."], "values": {"binding_energy_from_the_valence_band_top_eV": 131.34, "binding_energy_shift_eV": -2.86, "initial_state_part_eV": -4.67, "screening_part_eV": 1.81, "counted_from": "the valence band's top", "reference_counted_from": "the Fermi level"}, "structure": {"cell": {"a": 9.526, "b": 5.552, "c": 9.504, "beta": 109.22}, "sites": [["Sr", "2a", 0, 0, 0], ["Nb", "2a", 0.0863, 0, 0.3896], ["Nb", "2a", 0.8271, 0, 0.6116], ["V", "2a", 0.3659, 0, 0.185], ["V", "2a", 0.5735, 0, 0.8157], ["O", "2a", 0.2326, 0, 0.2714], ["O", "2a", 0.2718, 0, 1.0063], ["O", "2a", 0.5986, 0, -0.0057], ["O", "2a", 0.7466, 0, 0.7896], ["O", "2a", 0.9269, 0, 0.4687], ["O", "4b", 0.192, 0.2505, 0.5164], ["O", "4b", 0.4745, 0.2593, 0.2262], ["O", "4b", 0.4743, 0.2592, 0.7445]], "relaxed_in": "r²SCAN", "starting_structure": "a calculated one from the Open Quantum Materials Database"}, "ground_state": {"method": "r²SCAN", "program": "our DFT code", "energy_above_hull_meV_per_atom": 0, "magnetic_order": "none"}, "run_times": {"this_property": ["Our DFT code, r²SCAN DFPT permittivity and Born charges with their ground state (16 atoms, 81 k-points, further k-points of its own for the field's response): 20 s on 16 vCPUs (AMD EPYC).", "pydefect, image-charge correction: 1 s on 4 vCPUs (Intel Xeon).", "Its runs, timed or not, include those on its reference."]}}